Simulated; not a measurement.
{"step": "Al(C2H5)2(acac)* → Al(C2H5)2* + acac*", "abbreviations": {"acac": "acetylacetonate, C5H7O2"}, "face": "NiAl(110)", "about": "Part of a network of reactions for the thermal atomic layer deposition of NiAl on itself. The slab was cut from the crystal at rev-vdW-DF2's lattice (a = 2.881 Å), and is 6.2 Å thick, with its lowest 50% of atoms held and Al and Ni outermost. In rev-vdW-DF2 it had the lowest surface energy of 8 endings of 5 low-index faces that aren't polar, each in its smallest cell, at chemical potentials midway between those of the film's equilibria with its two neighbouring solids. In rev-vdW-DF2's tests of this slab with Cl, CO and an adatom, a finer k-mesh than the energies' moved an energy of adsorption by up to 0.02 eV (1.2%), a wider cell (where the site was the same) by 0.01 eV (1.1%), and more held layers by 0.04 eV (2.9%), where the percentages are of those energies' mean size.", "method": "Plane-wave PAW DFT in our DFT code. rev-vdW-DF2 made the structures and vibrations, from starts that learned potentials proposed, and r²SCAN+rVV10, optB88-vdW and RPBE are single points on those structures. optB88-vdW is close kin to rev-vdW-DF2, so their agreement shows little, and RPBE has no dispersion, so it binds large fragments too weakly. A star marks what is adsorbed. Each fragment is alone in its cell on a clean face, where a film that grows is crowded and rough. Energies are electronic, with no zero-point energy unless they say so. The slab is Al56Ni56, with its lowest 56 atoms held, in a cell of 1.64 nm² by 27.5 Å, with a dipole correction. Its k-mesh is 2×2 shifted for structures and 3×3 for energies, which are extrapolated from a Gaussian smearing of 0.2 eV. Each energy had a search for lower electronic states. rev-vdW-DF2's also tested for a magnet, and the other methods have spin only where it found one. Wavenumbers are with the slab held still, so by the reduced mass the stretch of a bond to one of its atoms is too low, by up to about half where that atom is much the lighter. Reactants and products are each at their lowest found, and apart, from runs that aren't among those timed here. Free molecules and solids were relaxed in rev-vdW-DF2 too, in cells and meshes of their own, and each method has one cutoff for them and the slab. Atoms count as bonded within 1.22 times the sum of their covalent radii plus 0.1 Å, and hollows of different stacking aren't told apart.", "search": "The learned potential PET-MAD began 32 scans, and refined the lowest, which it also tried at 24 other places. Another learned potential climbed from 32 copies of the lowest tops. DFT tried 2 of the lowest paths, and a lower one may exist. Moves between sites and conformers are taken to be faster than the step. One calculator jumped between all these structures, which is the likely cause of any warning on its trajectory's energy.", "known_errors": ["Against 15 barriers of small molecules on Ru, Rh, Ir and NiAl, derived from measurements (three are those of functionals that match molecular beams, one of them RPBE), the mean absolute error was 0.41 eV (46% of the mean size) in rev-vdW-DF2, 0.50 (55%) in r²SCAN+rVV10, 0.35 (39%) in optB88-vdW and 0.16 (18%) in RPBE. On average rev-vdW-DF2 put the 7 from the gas 0.56 eV (77%) too low, the 5 splittings on the surface 0.29 eV (31%) too low and the 3 recombinations 0.28 eV (22%) too high. In rev-vdW-DF2, 29 differences between them of over 0.2 eV (0.87 on average) were 58% off, and 86% had the right sign. So rev-vdW-DF2 missed our pass mark (0.2 eV and 25%, with differences under 50% off and 85% right in sign). RPBE met it. Trends between faces are barely tested. No measured case had a halogen, a precursor or a large ligand, or was on Mo or a silicide.", "In all 26 whole reactions that were checked against tabulated enthalpies (of metal halides, carbonyls and RuO₄), all four methods put the way from the gaseous precursor to the film too far uphill, by a mean 1.6 to 1.9 eV a molecule (47% to 57% of the mean size). Their spread doesn't show this error, and how it's shared among the steps is unknown.", "A random 162 steps were searched again on PET-MAD alone, about three times as hard and from another seed. In rev-vdW-DF2 its top was over 0.1 eV lower (about 14% of a typical barrier) in 24, and that much higher in 11. Only 10 of the lower ones were converged saddles that lead to the products, and those were at most 0.5 eV lower.", "As a test of the program alone, VASP made r²SCAN+rVV10 single points on the same structures for 1099 steps of smaller fragments without spin. Its barriers differed from our DFT code's by a mean 0.004 eV (0.6% of their mean size), and by at most 0.03."], "outcome": "The top is a saddle that was converged on DFT's forces, with a negative curvature along its mode. DFT relaxations from its two sides gave the structures before and after it. Those could stop at 0.05 eV/Å, so either may be a shelf and no true minimum. It's the highest point of a path of several stages, not all of which DFT followed.", "top_above_the_reactants_eV": {"r²SCAN+rVV10": 1.22, "optB88-vdW": 1.16, "RPBE": 1.0}, "top_above_the_free_molecule_eV": {"r²SCAN+rVV10": -0.11, "optB88-vdW": 0.02, "RPBE": 2.31, "signs": "differ"}, "reaction_energy_eV": {"rev-vdW-DF2": 0.45, "r²SCAN+rVV10": 0.59, "optB88-vdW": 0.42, "RPBE": -0.5, "range": "1.09 eV, 222% of their mean size (0.17 eV without RPBE)", "signs": "differ, but only by RPBE's"}, "rates": {"about": "By transition-state theory, at kT/h over the highest in free energy of the top and the two sides, with no tunnelling, diffusion or count of equivalent paths. Where two fragments meet, a constant is per site, and is to be multiplied by both coverages. The adsorbate's atoms vibrate harmonically on a rigid slab, with imaginary modes and those under 50 cm⁻¹ raised to that, which understates the entropy of what is loosely bound.", "°C": [200, 300, 400], "forward": {"rev-vdW-DF2_zero_point_change_to_the_top_eV": -0.04, "rev-vdW-DF2_prefactor_over_the_top_at_300_°C_per_s": "6.7e+13", "log10_rate_constant_per_s": {"rev-vdW-DF2": [1.9, 4.0, 5.6], "r²SCAN+rVV10": [1.1, 3.4, 5.0], "optB88-vdW": [1.8, 4.0, 5.5], "RPBE": [3.5, 5.4, 6.7], "range": [2.4, 2.0, 1.7], "range_without_RPBE": [0.8, 0.6, 0.6]}}, "backward": {"rev-vdW-DF2_zero_point_change_to_the_top_eV": -0.01, "rev-vdW-DF2_prefactor_over_the_top_at_300_°C_per_s": "1.8e+10", "log10_rate_constant_per_s": {"rev-vdW-DF2": [3.0, 4.2, 5.1], "r²SCAN+rVV10": [3.7, 4.8, 5.6], "optB88-vdW": [2.6, 3.9, 4.8], "RPBE": [-5.5, -2.8, -0.9], "range": [9.2, 7.6, 6.5], "range_without_RPBE": [1.1, 0.9, 0.8]}}, "from_the_gas": {"about": "Of an ideal gas that is trapped at every collision, and then either leaves or takes this step, on 15 sites a nm².", "collisions_per_site_and_s_at_10_Pa": [5900.0, 5400.0, 5000.0], "log10_chance_per_collision": {"rev-vdW-DF2": [-7.7, -7.5, -7.4], "r²SCAN+rVV10": [-5.7, -5.8, -5.9], "optB88-vdW": [-7.1, -7.0, -6.9], "RPBE": [-31.5, -27.2, -24.1], "range": [25.8, 21.4, 18.2], "range_without_RPBE": [2.0, 1.7, 1.5]}}}, "in_rev-vdW-DF2": {"apart": {"Al(C2H5)2(acac)*": "C to 1 Ni (×2); O to 1 Al (×2); C to 1 Al and 1 Ni", "Al(C2H5)2*": "Al to 2 Al and 2 Ni", "acac*": "O to 1 Al (×2)"}, "along_the_path": {"before": {"eV_against_the_top_on_the_structures_mesh": -0.35, "parting_Al1–O21_Å": 1.94, "bonded": "Al to 2 Al and 1 Ni; O to 1 Al; C to 1 Ni; O to 1 Al and 1 Ni"}, "top": {"eV_against_the_top_on_the_structures_mesh": 0.0, "parting_Al1–O21_Å": 2.85, "bonded": "Al to 2 Al and 1 Ni; O to 1 Al; C to 1 Ni; O to 1 Al and 1 Ni"}, "after": {"eV_against_the_top_on_the_structures_mesh": -0.13, "parting_Al1–O21_Å": 3.86, "bonded": "Al to 2 Al and 2 Ni; O to 1 Al and 1 Ni (×2); C to 1 Ni"}}, "at_the_top": {"bonds_to_the_slab_Å": {"Al1–Ni(s)": [2.37], "Al1–Al(s)": [3.12, 3.15], "O21–Al(s)": [1.91], "C24–Ni(s)": [2.01], "O29–Al(s)": [1.84], "O29–Ni(s)": [2.09]}, "own_bonds_Å": {"Al1–C2": 2.0, "C2–C5": 1.54, "Al1–C9": 2.0, "C9–C12": 1.54, "C16–C20": 1.49, "C20–O21": 1.35, "C20–C22": 1.38, "C22–C24": 1.48, "C24–C25": 1.52, "C24–O29": 1.42}, "bader_charge_e": -1.1, "bader_charges_e": {"Al1": 2.02, "C2": -0.65, "C5": 0.03, "C9": -0.65, "C12": 0.03, "C16": 0.02, "C20": 0.5, "O21": -1.29, "C22": -0.18, "C24": 0.35, "C25": 0.03, "O29": -1.24}, "work_function_eV": {"clean": 4.87, "with_it": 4.36}, "d_band_centre_of_the_bonded_atoms_when_clean_eV": -1.54, "largest_move_of_a_slab_atom_Å": 0.42, "wavenumbers_cm-1": "47i 39 45 51 73 77 92 100 124 133 144 150 153 189 201 204 211 218 236 256 262 275 304 319 386 436 480 519 530 550 560 601 619 663 779 829 878 885 888 925 928 936 969 970 995 1002 1006 1052 1150 1158 1159 1185 1208 1214 1287 1344 1350 1352 1360 1376 1391 1404 1406 1417 1430 1441 1445 1451 1455 1512 2890 2892 2900 2916 2916 2921 2931 2941 2956 2967 2967 2972 2983 2985 3020 3032 3070", "structure_Å": "Al1 0.00 0.00 2.12; C2 -0.70 1.49 3.26; H3 0.16 1.84 3.86; H4 -1.03 2.36 2.67; C5 -1.84 1.03 4.19; H6 -2.73 0.72 3.62; H7 -1.54 0.17 4.82; H8 -2.16 1.83 4.88; C9 0.48 -1.59 3.23; H10 -0.48 -2.00 3.59; H11 0.95 -2.41 2.65; C12 1.38 -1.22 4.42; H13 0.93 -0.42 5.04; H14 2.36 -0.85 4.08; H15 1.57 -2.08 5.08; C16 4.10 2.06 3.19; H17 5.11 2.07 3.62; H18 3.36 2.06 4.01; H19 3.95 2.99 2.61; C20 3.86 0.86 2.33; O21 2.69 0.85 1.66; C22 4.76 -0.19 2.23; H23 5.71 -0.08 2.77; C24 4.47 -1.55 1.74; C25 4.87 -2.61 2.76; H26 5.94 -2.56 2.99; H27 4.30 -2.45 3.69; H28 4.65 -3.63 2.40; O29 3.14 -1.74 1.31; Al(s) -2.01 1.07 -0.01; Al(s) 2.49 -0.40 0.23; Ni(s) 0.20 0.15 -0.24; Ni(s) 5.26 -1.56 -0.12; Ni(s) 2.76 -3.18 -0.16"}}, "notes": ["Whatever has over nine atoms other than H is in a wider cell than the rest. Each energy is taken against its own cell's clean slab.", "In RPBE the reactant lies above the free molecule at this structure, so that method's rates here mean little.", "No barrier was sought between the gas and its adsorbed state."], "run_times": ["a search for a fragment's poses with the learned potential PET-MAD (141 atoms): 1,468 s on 16 vCPUs (AMD EPYC).", "a search for a step's saddles with the learned potential PET-MAD (141 atoms): 2,703 s on 16 vCPUs (Intel Xeon).", "rev-vdW-DF2 search for a saddle and its ends in our DFT code, with the learned potential PET-MAD choosing the steps (141 atoms): 1,805 s on 16 vCPUs (AMD EPYC).", "rev-vdW-DF2 relaxation of a slab in our DFT code (112 atoms): 39 s on 16 vCPUs (AMD EPYC).", "rev-vdW-DF2 single point on a slab in our DFT code, with a search for lower electronic states, 3 runs (112 to 141 atoms): 33 to 661 s each on 16 vCPUs (AMD EPYC, Intel Xeon).", "r²SCAN+rVV10 single point on a slab in our DFT code, with a search for lower electronic states, 2 runs (112 to 141 atoms): 213 to 417 s each on 16 vCPUs (AMD EPYC).", "optB88-vdW single point on a slab in our DFT code, with a search for lower electronic states, 2 runs (112 to 141 atoms): 73 to 107 s each on 16 vCPUs (AMD EPYC).", "RPBE single point on a slab in our DFT code, with a search for lower electronic states, 2 runs (112 to 141 atoms): 48 to 86 s each on 16 vCPUs (AMD EPYC).", "searches for saddles and their ends with a learned potential, and not DFT (141 atoms): 24 s on one shared H100.", "rev-vdW-DF2 force constants of an adsorbate by finite differences in our DFT code, 5 runs (141 atoms): 1,318 to 3,301 s each on 16 vCPUs (AMD EPYC, Intel Xeon)."]}